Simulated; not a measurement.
{"formula": "C10H14N8O4S2", "space_group": "P2_1/c", "property": "point defect", "of": {"defect": "C vacancy", "site_is_one_of": [["C", "4e", 0.0303, 0.2206, 0.4942], ["C", "4e", 0.2488, 0.5987, 0.0081], ["C", "4e", 0.3207, 0.0551, 0.1563], ["C", "4e", 0.3888, 0.1596, 0.0785], ["C", "4e", 0.4537, 0.5379, 0.0511]]}, "method": {"name": "r²SCAN+rVV10 supercell at one k-point, searched from several starting structures in PBEsol, corrected for its size, and set against HSE06's band edges", "program": "VASP 6.6.1, with our DFT code for the band edges and the permittivity, and pydefect 0.10.1 for the correction"}, "notes": ["Only the nearest neighbours are listed, so longer bonds may be left out.", "The remaining notes are on the crystal's structure and ground state.", "In a crystal of molecules, the gap in r²SCAN+rVV10 was typically 35 to 45% narrower than by G₀W₀ in our tests."], "caution": "Some of these results are doubtful; see the notes after them.", "structure": {"cell": {"a": 6.108, "b": 11.164, "c": 10.744, "beta": 93.08}, "sites": [["C", "4e", 0.0303, 0.2206, 0.4942], ["C", "4e", 0.2488, 0.5987, 0.0081], ["C", "4e", 0.3207, 0.0551, 0.1563], ["C", "4e", 0.3888, 0.1596, 0.0785], ["C", "4e", 0.4537, 0.5379, 0.0511], ["H", "4e", 0.0957, 0.7135, 0.2518], ["H", "4e", 0.1479, 0.0076, 0.2939], ["H", "4e", 0.2748, 0.6925, 0.6913], ["H", "4e", 0.3835, 0.2433, 0.1304], ["H", "4e", 0.4209, 0.0169, 0.6326], ["H", "4e", 0.429, 0.1065, 0.4163], ["H", "4e", 0.4495, 0.6417, 0.4546], ["O", "4e", 0.1641, 0.0787, 0.2316], ["O", "4e", 0.4067, 0.5434, 0.6483], ["N", "4e", 0.0445, 0.1614, 0.5999], ["N", "4e", 0.1339, 0.5847, 0.9023], ["N", "4e", 0.151, 0.6839, 0.0765], ["N", "4e", 0.2246, 0.7201, 0.1957], ["S", "4e", 0.2074, 0.1726, 0.9388]], "relaxed_in": "r²SCAN+rVV10", "starting_structure": "a measured one from the Crystallography Open Database"}, "values": {"stable_charges": null, "transition_levels": null, "formation_energy_with_fermi_level_at_valence_band_top_eV": null, "formation_energy_with_fermi_level_in_mid_gap_eV": null}, "ground_state": {"method": "r²SCAN+rVV10", "program": "our DFT code", "energy_above_hull_meV_per_atom": 243, "magnetic_order": "none"}, "notes_on_the_results": {"notes": ["Charges from +2 to −2 were calculated, in a supercell of 152 atoms whose images lie 12.1 Å apart. There, at one mean-value k-point, away from Γ, VASP relaxed 17 defect structures with PBEsol, and then, with r²SCAN+rVV10, the best at each charge that the defect held. A relaxation stops, often at its first step in the second functional, once it is predicted to gain under 4 meV more in the first or 8 meV in the second, and that gain is counted. One that runs out of steps may have up to 50 meV left. The size correction (after Kumagai and Oba) uses a static permittivity of 3.3 to 4.2 by axis. Of the five sites that C has, only three were calculated.", "The band edges are HSE06's, by our DFT code, 5.0 eV apart. Aligned by the mean electrostatic potential, HSE06's valence-band top lies 0.48 eV below r²SCAN+rVV10's, and its conduction-band bottom 0.51 eV above r²SCAN+rVV10's, whose gap is 4.00 eV with the supercell's settings. Unless it is said below, a deep level stays put while those edges move, so its depth changes by that edge's shift.", "The defect's levels aren't settled, since at a charge of +2 a run didn't finish or didn't settle.", "The study goes on without counting those runs of the defect, so none of the numbers below is settled. That leaves no calculated state at a charge of +2, though one there may be stable. It may lie far lower, so any formation energy below may be far too high, and any charge beyond those that were calculated is a guess. As the Fermi level rises through the gap, the defect's charge goes from 0 to −1, then −2. (0/−1) lies 4.14 eV above the valence-band top and 0.85 eV below the conduction-band bottom. (−1/−2) lies 4.41 eV above the valence-band top and 0.58 eV below the conduction-band bottom.", "At a charge of 0, one H atom nearby moves 1.1 Å, and then has 1 C at 1.09 Å, while one other H atom moves 1.1 Å, and 4 atoms have between them formed 2 C–H bonds of 1.08 Å. At a charge of −1, with one unpaired electron and 72% of the atoms' spin on one C and one S, one H atom nearby moves 1.2 Å, and then has 1 C at 1.09 Å, while one other H atom moves 1.0 Å, and 4 atoms have between them formed 2 C–H bonds of 1.08 Å. At a charge of −2, one H atom nearby moves 1.6 Å, and then has 1 C at 1.09 Å, while 4 other H atoms move 0.8 to 1.2 Å, and 4 atoms have between them formed 2 C–H bonds of 1.08 Å.", "Formation energy, not settled: 0.47 eV with the Fermi level in mid-gap (0.47 eV at the valence-band top and −0.95 eV at the conduction-band bottom), with a chemical potential, counted from the element at 0 K, of 0.00 eV for C, in equilibrium with elemental C and solid C₃H₆N₆. By these energies the crystal can't form from H₂, N₂ and O₂ at 1000 K and 1 bar (−0.71 eV for H, −1.03 eV for N and −1.10 eV for O), so, of the growths that its competing phases allow, the one that needs the least of those gases is taken, whether or not it is the best. Where the energy is below zero, the defect would form until it had moved the Fermi level. These energies put the crystal 241 meV per atom above its competing phases of other formulas, so it is taken as level with them, which narrows the chemical potentials' range or fixes them.", "At a charge of −1 the defect can capture a hole from the valence-band top, which frees 4.14 eV. Its luminescence isn't settled, since its levels aren't, so these numbers are only for information. The atoms then move, by 3.9 amu^½ Å in mass-weighted distance, and give 2.11 eV to phonons, so the emission peaks at 2.03 eV. Of that relaxation, 0.11 eV is the correction for the cell's size, mostly for the ions' polarisation beyond it. The motion and its forces are only those within the cell. By the forces that set off that motion, the phonons' mean energy is 71 meV, and so the Huang–Rhys factor is 30. That makes the band 0.91 eV wide at half its height in the cold, and 0.97 eV at 300 K. The two states' parabolas cross 0.49 eV up, which is the classical barrier to capture without light. Any error in HSE06's gap passes into these energies.", "At a charge of +2 at least one starting structure didn't settle, or rearranged the whole cell, and is left out. It didn't settle on every site, so a lower one may have been missed.", "The remaining notes are on the crystal's structure and ground state.", "Its volume ends 6% smaller than in the measured structure from which it began. The calculation leaves out thermal and zero-point expansion."], "on_the_method": {"known_error": "This sort of defect wasn't checked systematically, but donors' levels deeper than 0.1 eV were 0.4 eV from measured ones on average, and anion vacancies' 0.6 eV; formation energies were 0.5 eV off for Schottky and Frenkel pairs, nearly all in halides, and a like calculation of neutral oxygen vacancies was 0.8 eV off."}}, "run_times": {"this_property": ["Our DFT code, r²SCAN single point, 2 runs (76 atoms): 15 s (16 k-points) and 33 s (54 k-points) on 16 vCPUs (Intel Xeon).", "Our DFT code, r²SCAN single point with band energies, 4 runs (76 atoms): from 27 s (16 k-points, bands at 26 k-points) to 85 s (16 k-points, bands at 64 k-points) on 16 vCPUs (Intel Xeon), summing to 3.3 min.", "Our DFT code, HSE06 single point with band energies (76 atoms, 12 k-points, bands at 2 k-points): 3.6 min on 32 vCPUs (Intel Xeon).", "Our DFT code, r²SCAN DFPT Γ-point phonons, permittivity and Born charges with their ground state (76 atoms, 16 k-points, further k-points of its own for the field's response): 3.4 min on 16 vCPUs (AMD EPYC).", "pydefect, finite-size charge corrections, 22 runs: 2 to 4 s each on 4 vCPUs, summing to 63 s.", "Its runs, timed or not, include those on the perfect crystal, and any on an element, but not those behind its hull of competing phases."]}}